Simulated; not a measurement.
{"material": "amorphous Si₇₄Zr₂₁Al₅ oxide", "family": "silicate glasses and oxynitrides", "design": {"base": "Si", "second": "Zr", "second_percent": 21, "third": "Al", "third_percent": 5, "fourth": null, "fourth_percent": 0, "nitrogen": 0}, "nominal_atomic_percent": {"Al": 1.68, "O": 66.39, "Si": 24.87, "Zr": 7.06}, "method": "One cell of this glass, which learned potentials quenched from the melt and DFT then relaxed. One cell's values scatter about the glass's. Springs kept the hot anions from pairing. So fast a quench leaves more disorder than a real glass has, and the composition may really crystallise or unmix. VASP then calculated the cells in r²SCAN+rVV10 at one k-point, without spin. A cell counts as relaxed if no force is over 0.15 eV/Å. A learned potential proposes how the ions follow a strain or a field, and directions in which it slides are pinned. That can leave one cell's modulus a fifth too high. The moduli are Voigt's averages, an upper bound. Neighbours are counted within 1.32 times the cation's usual distance to its three nearest anions, and their means are over the cations. The mean bond length averages each kind of bond's median. The formation energy is from the elements' crystals and molecules, whose runs had their own cutoff and k-meshes, with no correction. The electrons' responses are plain r²SCAN's. The spectrum is of independent electrons on a finer mesh, with the empty bands raised by HSE06's shift. Tauc's line is fitted where α is 30,000 to 200,000 per cm, and no gap is given where it ends well below the cells' lowest transitions. The index is at 633 nm, from ε∞ in a finite field, with that spectrum's dispersion.", "check_against_measurements": {"summary": "Against measurements on dense films and bulk glasses of oxides and oxynitrides, this method's mean error, and its root-mean-square error in a change, were: density 1% low and 5% (45 cases); Young's modulus 18% low and 21% (29 cases); index 1% high and 3% (34 cases); dielectric constant κ 3% low and 37% (76 cases); Tauc gap 13% low and 23% (31 cases, and 1 with no value). Over amorphous materials of all sorts, they were 1% high and 2% for 50 bond lengths, and 1% high and 13% for 53 coordination numbers. No formation energy or thermal conductivity was compared.", "properties": {"density": {"bar": "met", "least_change_taken_as_resolved": "12%"}, "Young's modulus": {"bar": "missed, with an error in a change of 21% (23% among films), against a bar of 11% and 64% for predicting no change", "least_change_taken_as_resolved": "26%"}, "refractive index": {"bar": "missed, with an error in a change of 4.1% among films, against a bar of 3.5% and 19% for predicting no change", "least_change_taken_as_resolved": "7%"}, "dielectric constant κ": {"bar": "missed, with an error in a change of 37% (45% among films), against a bar of 15% and 90% for predicting no change", "least_change_taken_as_resolved": "57%"}, "Tauc gap": {"bar": "missed, with an error in a change of 23%, against a bar of 9% and 39% for predicting no change", "least_change_taken_as_resolved": "26%"}, "mean bond length": {"bar": "missed, with an error in a change of 2.7% among films, against a bar of 2% and 22% for predicting no change", "least_change_taken_as_resolved": "4%"}, "mean coordination number": {"bar": "missed, with an error in a change of 13% (15% among films), against a bar of 10% and 69% for predicting no change", "least_change_taken_as_resolved": "17%"}}}, "atoms_in_the_cell": {"O": 66, "Si": 25, "Zr": 8}, "density_g_per_cm3": 2.606, "youngs_modulus_gpa": 50.713, "mean_coordination": 4.242, "mean_bond_length_angstrom": 1.729, "formation_energy_ev_per_atom": -3.075, "bulk_modulus_gpa": 40.545, "shear_modulus_gpa": 19.633, "failures": [], "structure_from_the_learned_potential": {"cubic_cell_side_angstrom": 11.652, "positions_angstrom": {"O": [[9.106, 0.894, 4.782], [4.652, 2.262, 3.323], [6.434, 7.173, 2.546], [10.278, 2.741, 6.268], [2.772, 5.461, 5.676], [7.168, 11.078, 5.668], [6.525, 9.658, 1.964], [0.663, 2.506, 1.74], [2.018, 1.602, 8.099], [3.99, 0.215, 5.641], [9.591, 2.152, 1.882], [4.51, 2.677, 7.83], [2.917, 9.464, 5.052], [2.656, 2.717, 5.855], [8.83, 8.436, 2.175], [0.846, 7.478, 0.752], [11.078, 6.45, 2.709], [11.32, 4.62, 0.587], [0.62, 6.923, 5.117], [10.928, 8.931, 4.135], [4.766, 3.109, 0.833], [4.49, 10.888, 0.891], [2.021, 0.223, 3.425], [2.722, 9.061, 0.098], [11.227, 2.03, 3.943], [2.341, 4.452, 0.792], [0.178, 3.869, 9.676], [2.524, 6.841, 2.322], [4.938, 4.785, 2.793], [2.774, 10.182, 7.559], [9.565, 11.235, 10.333], [4.141, 4.759, 10.516], [8.961, 3.644, 8.319], [0.37, 4.953, 6.696], [8.636, 2.123, 10.436], [9.543, 10.613, 6.617], [5.288, 9.469, 5.918], [9.036, 4.711, 10.707], [1.935, 11.466, 0.807], [8.921, 4.746, 1.653], [0.216, 10.631, 9.19], [3.98, 8.649, 2.191], [9.67, 9.105, 8.784], [3.243, 11.182, 10.217], [2.697, 2.532, 10.895], [1.259, 9.437, 2.283], [10.124, 6.799, 0.108], [11.198, 1.46, 11.114], [2.634, 4.229, 8.201], [4.759, 10.696, 3.56], [4.843, 5.823, 7.416], [7.379, 8.795, 4.358], [10.428, 1.465, 8.64], [7.673, 8.829, 6.983], [6.739, 3.94, 9.585], [8.304, 1.282, 7.201], [10.983, 9.041, 11.045], [11.356, 0.034, 2.178], [1.088, 4.612, 3.963], [0.729, 9.106, 6.432], [2.955, 7.632, 7.001], [10.094, 7.973, 6.437], [6.999, 3.066, 2.272], [8.969, 3.446, 4.02], [0.43, 6.82, 9.768], [4.703, 6.956, 4.998]], "Si": [[10.518, 10.029, 9.816], [11.099, 1.664, 2.362], [2.297, 8.306, 1.501], [7.345, 8.49, 2.758], [9.885, 2.322, 4.768], [2.929, 2.766, 7.452], [9.807, 5.203, 0.372], [3.879, 6.468, 6.306], [1.244, 11.139, 2.235], [8.281, 3.603, 9.804], [8.585, 3.351, 2.431], [4.253, 10.387, 5.073], [9.507, 2.309, 7.615], [11.476, 7.481, 11.083], [1.177, 5.415, 5.368], [2.337, 9.053, 6.518], [3.124, 10.658, 0.047], [5.382, 3.298, 2.32], [6.881, 9.482, 5.724], [9.259, 9.117, 7.226], [11.396, 8.218, 5.497], [4.967, 9.987, 2.128], [9.936, 1.16, 10.176], [8.537, 0.132, 6.079], [3.557, 3.722, 11.602]], "Zr": [[3.211, 1.508, 4.405], [1.955, 11.43, 8.776], [0.813, 2.957, 11.394], [10.773, 8.267, 2.297], [4.971, 4.359, 8.765], [0.989, 5.322, 2.126], [4.612, 6.676, 3.085], [0.902, 5.19, 8.579]]}}, "structure_relaxed_by_dft": {"cubic_cell_side_angstrom": 11.66, "positions_angstrom": {"O": [[9.137, 0.894, 4.786], [4.655, 2.24, 3.323], [6.427, 7.167, 2.567], [10.307, 2.741, 6.277], [2.784, 5.482, 5.662], [7.182, 11.092, 5.662], [6.525, 9.653, 1.968], [0.672, 2.52, 1.734], [1.995, 1.626, 8.103], [3.967, 0.233, 5.638], [9.606, 2.168, 1.888], [4.507, 2.677, 7.835], [2.911, 9.477, 5.055], [2.647, 2.744, 5.856], [8.832, 8.414, 2.184], [0.848, 7.481, 0.755], [11.097, 6.446, 2.707], [11.332, 4.616, 0.582], [0.616, 6.921, 5.112], [10.936, 8.938, 4.131], [4.775, 3.124, 0.839], [4.475, 10.895, 0.904], [2.023, 0.209, 3.421], [2.722, 9.059, 0.095], [11.254, 2.034, 3.945], [2.347, 4.457, 0.78], [0.182, 3.875, 9.677], [2.519, 6.842, 2.327], [4.935, 4.776, 2.826], [2.765, 10.204, 7.563], [9.57, 11.235, 10.334], [4.143, 4.761, 10.515], [8.98, 3.644, 8.327], [0.383, 4.946, 6.695], [8.648, 2.118, 10.436], [9.556, 10.62, 6.628], [5.286, 9.5, 5.937], [9.045, 4.704, 10.72], [1.918, 11.461, 0.793], [8.936, 4.753, 1.661], [0.22, 10.627, 9.206], [3.972, 8.657, 2.203], [9.688, 9.094, 8.786], [3.245, 11.191, 10.217], [2.706, 2.528, 10.9], [1.255, 9.442, 2.283], [10.133, 6.798, 0.112], [11.207, 1.45, 11.129], [2.639, 4.245, 8.204], [4.771, 10.7, 3.57], [4.848, 5.834, 7.417], [7.374, 8.806, 4.365], [10.449, 1.461, 8.647], [7.674, 8.844, 6.99], [6.745, 3.935, 9.593], [8.322, 1.288, 7.201], [10.98, 9.045, 11.064], [11.361, 0.043, 2.176], [1.099, 4.603, 3.962], [0.721, 9.108, 6.431], [2.94, 7.643, 7.008], [10.095, 7.974, 6.434], [7.007, 3.075, 2.29], [8.992, 3.451, 4.031], [0.432, 6.834, 9.779], [4.709, 7.0, 5.011]], "Si": [[10.522, 10.024, 9.824], [11.115, 1.674, 2.361], [2.301, 8.311, 1.506], [7.345, 8.485, 2.768], [9.912, 2.326, 4.775], [2.922, 2.777, 7.456], [9.819, 5.2, 0.374], [3.881, 6.49, 6.311], [1.236, 11.141, 2.229], [8.292, 3.6, 9.808], [8.594, 3.36, 2.445], [4.248, 10.406, 5.079], [9.531, 2.31, 7.62], [11.484, 7.488, 11.099], [1.185, 5.417, 5.365], [2.329, 9.069, 6.523], [3.119, 10.659, 0.04], [5.386, 3.294, 2.334], [6.879, 9.498, 5.731], [9.263, 9.12, 7.228], [11.398, 8.217, 5.494], [4.968, 9.993, 2.135], [9.946, 1.153, 10.18], [8.553, 0.135, 6.08], [3.566, 3.722, 11.606]], "Zr": [[3.186, 1.526, 4.403], [1.948, 11.456, 8.785], [0.813, 2.952, 11.386], [10.78, 8.266, 2.297], [4.98, 4.364, 8.764], [0.996, 5.31, 2.124], [4.606, 6.672, 3.101], [0.904, 5.206, 8.58]]}}, "run_times": ["melt and quench on the learned potential PET-MAD-S 1.6 (with VASP's single points, to correct its pressure), 6 runs (99 to 101 atoms): 2,948 to 5,961 s each on 4 vCPUs (AMD EPYC, Intel Xeon).", "r²SCAN+rVV10 relaxation in VASP, 6 runs (99 to 101 atoms): 197 to 680 s each on 16 vCPUs (AMD EPYC, Intel Xeon).", "r²SCAN response to a field in VASP, 4 runs (101 atoms): 1,303 to 1,654 s each on 16 vCPUs (AMD EPYC).", "r²SCAN+rVV10 force constants in VASP, 4 runs (101 atoms): 599 to 867 s each on 16 vCPUs (AMD EPYC).", "r²SCAN+rVV10 elastic constants in VASP, 6 runs (99 to 101 atoms): 621 to 1,142 s each on 16 vCPUs (AMD EPYC, Intel Xeon).", "HSE06 levels in VASP, 4 runs (101 atoms): 150 to 219 s each on 16 vCPUs (AMD EPYC, Intel Xeon).", "r²SCAN optical spectrum in VASP, 4 runs (101 atoms): 652 to 1,041 s each on 16 vCPUs (AMD EPYC)."]}